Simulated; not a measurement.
{"formula": "CaCu3Ga2Ru2O12", "space_group": "C2/m", "property": "Bader charges", "method": {"name": "r²SCAN+U (U = 3 eV on Cu), with Bader's analysis of the density", "program": "our DFT code", "known_error": "In our tests on over 100 crystals, our DFT code's and VASP's mean charges of an element differed by 0.01 e in the median, and by about 0.3 e at most, in perchlorates, where our DFT code's match a calculation with all the electrons."}, "notes": ["Sites are numbered by element in the order of the structure's list, and are given only where an element's atoms differ by 0.05 e or more.", "A Bader charge is not an oxidation state: in a salt it's usually smaller, and in an alloy it also counts how the atoms share the space.", "Our own script averages the atoms' charges, and gives any maximum of the density on a bond between two like atoms of a non-metal or metalloid to those atoms.", "The remaining notes are on the crystal's structure and ground state.", "r²SCAN+U can choose the wrong magnetic order, or give one to a crystal that really has none.", "Where Cu is beyond divalent, the gap and the moments can be false: r²SCAN with a U gave both to LaCuO₃, whose films are paramagnetic metals (Wang et al., arXiv:2504.07369, 2025)."], "caution": "The crystal's structure or ground state is in some doubt; see the notes after the results.", "structure": {"cell": {"a": 10.446, "b": 7.327, "c": 7.401, "beta": 134.79}, "sites": [["Ca", "2a", 0, 0, 0], ["Cu", "2b", 0, 0.5, 0], ["Cu", "2c", 0, 0, 0.5], ["Cu", "2d", 0, 0.5, 0.5], ["Ga", "4f", 0.25, 0.25, 0.5], ["Ru", "4e", 0.25, 0.25, 0], ["O", "4i", 0.1771, 0, 0.4813], ["O", "4i", 0.1748, 0, 0.8708], ["O", "8j", 0.0047, 0.3056, 0.8284], ["O", "8j", 0.194, 0.3223, 0.6984]], "relaxed_in": "r²SCAN+U (U = 3 eV on Cu)", "starting_structure": "a calculated one from the Materials Project"}, "values": {"mean_charges_e": {"Ca": 1.62, "Cu": 1.22, "Ga": 2.03, "Ru": 2.09, "O": -1.13}, "charges_of_unlike_sites_e": {"O1": -1.25, "O2": -1.04, "O3": -1.11, "O4": -1.12}, "mean_basin_volumes_Å3": {"Ca": 10.9, "Cu": 9.4, "Ga": 6.9, "Ru": 9.6, "O": 10.7}}, "ground_state": {"method": "r²SCAN+U", "program": "our DFT code", "energy_above_hull_meV_per_atom": 11, "magnetic_order": "ferrimagnetic"}, "notes_on_the_results": {"notes": ["The remaining notes are on the crystal's structure and ground state.", "Another structure of this formula, one from the Materials Project in space group Pn-3, lies 11 meV per atom below the crystal.", "The crystal has moments on Ru, which has no U, and in our tests on such compounds the gap in r²SCAN+U was typically a third of HSE06's.", "The ground state leaves out spin–orbit coupling, which is strong on Ru, and can change or remove the moments, and with them the order and any gap."]}, "run_times": {"this_property": ["Our DFT code, r²SCAN+U single point with Bader charges (20 atoms, 192 k-points, spin-polarised): 40 s on 16 vCPUs (AMD EPYC)."]}}